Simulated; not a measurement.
{"formula": "Sr3Ag2Fe2O5Se2", "space_group": "I4/mmm", "property": "electric field gradients and quadrupole couplings", "method": {"name": "r²SCAN", "program": "dft", "known_error": "In our tests on 74 crystals, none a known magnet or with a U, 83 quadrupole couplings lay typically 10% from the measured ones, but small ones can be far off, and in four salts with nearly degenerate d orbitals Fe's Mössbauer splittings were mostly 1.6 to 3 times too large."}, "notes": ["The gradients are for atoms at rest. Vzz is the tensor's principal value of largest size. A coupling is the size of eQVzz/h, for the isotope's tabulated quadrupole moment Q (Stone, IAEA, INDC(NDS)-0833, 2021). A site's number counts its element's sites in the structure's order.", "The gradients are those of the magnetic state, whose order, uneven filling of the orbitals or slight distortion can give a site a gradient or an asymmetry that the structure's symmetry forbids. Where it makes a site's atoms differ, the largest is given. An NQR line leaves out the hyperfine field of that order, which would split it.", "The remaining notes are on the crystal's structure and ground state.", "r²SCAN can choose the wrong magnetic order, or give one to a crystal that really has none."], "caution": "The crystal's structure or ground state is in some doubt; see the notes after the results.", "structure": {"cell": {"a": 3.986, "c": 28.394}, "sites": [["Ag", "4d", 0, 0.5, 0.25], ["Sr", "2a", 0, 0, 0], ["Sr", "4e", 0, 0, 0.1296], ["Fe", "4e", 0, 0, 0.4345], ["O", "2b", 0, 0, 0.5], ["O", "8g", 0, 0.5, 0.074], ["Se", "4e", 0, 0, 0.3178]], "relaxed_in": "r²SCAN", "starting_structure": "a calculated one from the Open Quantum Materials Database"}, "values": {"sites": {"Ag": {"Vzz_1e21_V_per_m2": -2.38, "asymmetry": 0.0}, "Sr1": {"Vzz_1e21_V_per_m2": -0.186, "asymmetry": 0.0, "isotope": "87Sr", "quadrupole_coupling_size_MHz": 1.37, "highest_NQR_line_MHz": 0.229}, "Sr2": {"Vzz_1e21_V_per_m2": 0.5, "asymmetry": 0.0, "isotope": "87Sr", "quadrupole_coupling_size_MHz": 3.66, "highest_NQR_line_MHz": 0.61}, "Fe": {"Vzz_1e21_V_per_m2": 4.24, "asymmetry": 0.0}, "O1": {"Vzz_1e21_V_per_m2": 5.58, "asymmetry": 0.0, "Vzz_axis": "along c (towards a neighbouring Fe)", "isotope": "17O", "quadrupole_coupling_size_MHz": 3.45, "highest_NQR_line_MHz": 1.04}, "O2": {"Vzz_1e21_V_per_m2": 5.79, "asymmetry": 0.62, "Vzz_axis": "at right angles to c (towards a neighbouring Fe)", "isotope": "17O", "quadrupole_coupling_size_MHz": 3.59, "highest_NQR_line_MHz": 1.01}, "Se": {"Vzz_1e21_V_per_m2": 17.6, "asymmetry": 0.0}}}, "ground_state": {"method": "r²SCAN", "program": "dft", "energy_above_hull_meV_per_atom": 0, "magnetic_order": "antiferromagnetic"}, "notes_on_the_results": {"notes": ["By Löwdin's projections, O1's p orbital along the axis of Vzz holds 1.60 electrons, and the two across it 1.73 each on average; O2's p orbital along the axis of Vzz holds 1.63 electrons, and the two across it 1.73 each on average. These counts move charge from anions to cations, so they compare only between sites with like neighbours, and to about 0.03 electron. In our tests an imbalance of under 0.2 electron followed the gradient poorly.", "The remaining notes are on the crystal's structure and ground state.", "Without a U, the gap in r²SCAN of a compound with moments on an open d shell can be several times too narrow."]}, "run_times": {"this_property": ["r²SCAN single point with electric field gradients (28 atoms, 80 k-points, spin-polarised): 53 s on 16 vCPUs (AMD EPYC).", "r²SCAN single point (28 atoms, 80 k-points, spin-polarised): 77 s on 16 vCPUs (AMD EPYC).", "Together these used 35 vCPU-minutes."]}}